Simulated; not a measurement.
{"step": "Ru(C6H6)(chd)* → Ru(chd)* + C6H6*", "abbreviations": {"chd": "1,3-cyclohexadiene, C6H8", "C6H6": "benzene, C6H6"}, "face": "Ru(0001)", "about": "Part of a network of reactions for the thermal atomic layer deposition of Ru on itself. The slab was cut from the crystal at rev-vdW-DF2's lattice (a = 2.711, c = 4.276 Å), and is 6.4 Å thick, with its lowest 50% of atoms held. In rev-vdW-DF2's tests of this slab with Cl, CO and an adatom, a finer k-mesh than the energies' moved an energy of adsorption by up to 0.01 eV (0.5%), a wider cell (where the site was the same) by 0.01 eV (0.6%), and more held layers by 0.07 eV (3.3%), where the percentages are of those energies' mean size.", "method": "Plane-wave PAW DFT in our DFT code. rev-vdW-DF2 made the structures and vibrations, from starts that learned potentials proposed, and r²SCAN+rVV10, optB88-vdW and RPBE are single points on those structures. optB88-vdW is close kin to rev-vdW-DF2, so their agreement shows little, and RPBE has no dispersion, so it binds large fragments too weakly. A star marks what is adsorbed. Each fragment is alone in its cell on a clean face, where a film that grows is crowded and rough. Energies are electronic, with no zero-point energy unless they say so. The slab is Ru100, with its lowest 50 atoms held, in a cell of 1.59 nm² by 27.5 Å, with a dipole correction. Its k-mesh is 2×2 shifted for structures and 3×3 shifted for energies, which are extrapolated from a Gaussian smearing of 0.2 eV. Each energy had a search for lower electronic states. rev-vdW-DF2's also tested for a magnet, and the other methods have spin only where it found one. Wavenumbers are with the slab held still, so by the reduced mass the stretch of a bond to one of its atoms is too low, by up to about half where that atom is much the lighter. Reactants and products are each at their lowest found, and apart, from runs that aren't among those timed here. For a metal complex that any cycle doses, a whole silane, H2, O2, O3 and N2O, that is only among the forms in which it lands from the gas. Free molecules and solids were relaxed in rev-vdW-DF2 too, in cells and meshes of their own, and each method has one cutoff for them and the slab. Atoms count as bonded within 1.22 times the sum of their covalent radii plus 0.1 Å, and hollows of different stacking aren't told apart.", "search": "The learned potential PET-MAD began 64 scans, and refined the lowest. Another learned potential climbed from 32 copies of the lowest tops. DFT tried 4 of the lowest paths, and a lower one may exist. Moves between sites and conformers are taken to be faster than the step. One calculator jumped between all these structures, which is the likely cause of any warning on its trajectory's energy.", "known_errors": ["Against 15 barriers of small molecules on Ru, Rh, Ir and NiAl, derived from measurements (three are those of functionals that match molecular beams, one of them RPBE), the mean absolute error was 0.41 eV (46% of the mean size) in rev-vdW-DF2, 0.50 (55%) in r²SCAN+rVV10, 0.35 (39%) in optB88-vdW and 0.16 (18%) in RPBE. On average rev-vdW-DF2 put the 7 from the gas 0.56 eV (77%) too low, the 5 splittings on the surface 0.29 eV (31%) too low and the 3 recombinations 0.28 eV (22%) too high. In rev-vdW-DF2, 29 differences between them of over 0.2 eV (0.87 on average) were 58% off, and 86% had the right sign. So rev-vdW-DF2 missed our pass mark (0.2 eV and 25%, with differences under 50% off and 85% right in sign). RPBE met it. Trends between faces are barely tested. No measured case had a halogen, a precursor or a large ligand, or was on Mo or a silicide.", "In all 26 whole reactions that were checked against tabulated enthalpies (of metal halides, carbonyls and RuO₄), all four methods put the way from the gaseous precursor to the film too far uphill, by a mean 1.6 to 1.9 eV a molecule (47% to 57% of the mean size). Their spread doesn't show this error, and how it's shared among the steps is unknown.", "A random 162 steps were searched again on PET-MAD alone, about three times as hard and from another seed. In rev-vdW-DF2 its top was over 0.1 eV lower (about 14% of a typical barrier) in 24, and that much higher in 11. Only 10 of the lower ones were converged saddles that lead to the products, and those were at most 0.5 eV lower.", "As a test of the program alone, VASP made r²SCAN+rVV10 single points on the same structures for 1099 steps of smaller fragments without spin. Its barriers differed from our DFT code's by a mean 0.004 eV (0.6% of their mean size), and by at most 0.03."], "outcome": "On the lowest proposed path DFT couldn't converge this step's saddle, so the barrier is only an estimate, which may be too high or too low. The top is no stationary point: DFT relaxed it with its reacting coordinates held where PET-MAD's path was highest, and with springs on any other bond within the adsorbate that was about to part. Its distances from the slab were held too, as a first relaxation slid away from that point or was otherwise unsound. ", "reaction_energy_eV": {"rev-vdW-DF2": -2.52, "r²SCAN+rVV10": -2.71, "optB88-vdW": -2.51, "RPBE": -1.95, "range": "0.76 eV, 31% of their mean size (0.20 eV without RPBE)", "signs": "agree"}, "in_rev-vdW-DF2": {"apart": {"Ru(C6H6)(chd)*": "C to 1 Ru (×3)", "Ru(chd)*": "Ru to 3 Ru", "C6H6*": "C to 1 Ru (×3)"}, "at_the_top": {"bonds_to_the_slab_Å": {"C16–Ru(s)": [2.24], "C18–Ru(s)": [2.19], "C20–Ru(s)": [2.22], "C22–Ru(s)": [2.23], "C24–Ru(s)": [2.28], "C26–Ru(s)": [2.26]}, "own_bonds_Å": {"Ru1–C2": 2.1, "Ru1–C4": 2.11, "C2–C4": 1.43, "Ru1–C6": 2.08, "C4–C6": 1.46, "C6–C8": 1.52, "C8–C11": 1.54, "Ru1–C14": 2.09, "C2–C14": 1.45, "C11–C14": 1.52, "Ru1–C18": 2.36, "C16–C18": 1.47, "Ru1–C20": 2.3, "C18–C20": 1.46, "C20–C22": 1.47, "C22–C24": 1.43, "C16–C26": 1.43, "C24–C26": 1.46}, "bader_charge_e": -0.29, "bader_charges_e": {"Ru1": 0.47, "C2": -0.11, "C4": -0.11, "C6": -0.07, "C8": 0.04, "C11": 0.04, "C14": -0.08, "C16": -0.11, "C18": -0.22, "C20": -0.24, "C22": -0.11, "C24": -0.11, "C26": -0.1}, "work_function_eV": {"clean": 5.29, "with_it": 4.26}, "d_band_centre_of_the_bonded_atoms_when_clean_eV": -1.46, "moment_of_the_cell_μB": 0.29, "largest_move_of_a_slab_atom_Å": 0.12, "structure_Å": "Ru1 0.00 0.00 4.08; C2 0.94 -1.01 5.68; H3 1.35 -0.48 6.54; C4 -0.44 -1.39 5.61; H5 -1.14 -1.18 6.43; C6 -0.84 -1.89 4.31; H7 -1.92 -1.99 4.13; C8 0.03 -2.93 3.61; H9 -0.30 -3.01 2.55; H10 -0.15 -3.92 4.05; C11 1.50 -2.52 3.67; H12 1.91 -2.39 2.65; H13 2.13 -3.30 4.14; C14 1.66 -1.22 4.44; H15 2.66 -0.75 4.37; C16 -1.59 2.28 2.21; H17 -2.60 2.25 2.62; C18 -0.85 1.02 2.14; H19 -1.38 0.08 2.45; C20 0.61 1.04 2.12; H21 1.19 0.11 2.37; C22 1.32 2.32 2.20; H23 2.33 2.32 2.59; C24 0.57 3.54 2.21; H25 1.07 4.45 2.58; C26 -0.89 3.52 2.21; H27 -1.40 4.41 2.60; Ru(s) -1.56 3.05 0.10; Ru(s) -0.16 0.62 0.09; Ru(s) 1.26 3.05 0.09"}}, "notes": ["Ru(C6H6)(chd)* is taken as it lands from the gas, with no full bond from its Ru to the slab. A form with one may be much lower, and may be the one in which it lands on another face.", "Whatever has over nine atoms other than H is in a wider cell than the rest. Each energy is taken against its own cell's clean slab.", "In RPBE the reactant lies above the free molecule at this structure, so that method's rates here mean little."], "run_times": ["a search for a fragment's poses with the learned potential PET-MAD (127 atoms): 364 s on 16 vCPUs (AMD EPYC).", "a search for a step's saddles with the learned potential PET-MAD (127 atoms): 5,290 s on 16 vCPUs (AMD EPYC).", "rev-vdW-DF2 search for a saddle and its ends in our DFT code, with the learned potential PET-MAD choosing the steps (127 atoms): 24,765 s on 16 vCPUs (AMD EPYC).", "rev-vdW-DF2 relaxation of a slab in our DFT code (100 atoms): 82 s on 16 vCPUs (AMD EPYC).", "rev-vdW-DF2 single point on a slab in our DFT code, with a search for lower electronic states, 2 runs (100 atoms): 43 to 1,062 s each on 16 vCPUs (AMD EPYC).", "r²SCAN+rVV10 single point on a slab in our DFT code, with a search for lower electronic states (100 atoms): 330 s on 16 vCPUs (AMD EPYC).", "optB88-vdW single point on a slab in our DFT code, with a search for lower electronic states (100 atoms): 94 s on 16 vCPUs (AMD EPYC).", "RPBE single point on a slab in our DFT code, with a search for lower electronic states (100 atoms): 73 s on 16 vCPUs (AMD EPYC).", "searches for saddles and their ends with a learned potential, and not DFT (127 atoms): 29 s on one shared H100.", "rev-vdW-DF2 relaxation of a held top in our DFT code, with the learned potential PET-MAD choosing the steps (127 atoms): 427 s on 16 vCPUs (AMD EPYC).", "rev-vdW-DF2 single point on a slab in our DFT code, with a search for lower electronic states (127 atoms): 526 s on 32 vCPUs (Intel Xeon).", "r²SCAN+rVV10 single point on a slab in our DFT code, with a search for lower electronic states (127 atoms): 1,185 s on 32 vCPUs (Intel Xeon).", "optB88-vdW single point on a slab in our DFT code, with a search for lower electronic states (127 atoms): 567 s on 32 vCPUs (AMD EPYC).", "RPBE single point on a slab in our DFT code, with a search for lower electronic states (127 atoms): 342 s on 32 vCPUs (AMD EPYC).", "rev-vdW-DF2 force constants of an adsorbate by finite differences in our DFT code, 5 runs (127 atoms): 3,464 to 4,170 s each on 16 vCPUs (AMD EPYC)."]}